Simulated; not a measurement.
{"formula": "Mg3ZnO4", "space_group": "P4/mmm", "property": "spin–orbit splittings at the band edges", "method": {"name": "r²SCAN with spin–orbit coupling", "program": "dft", "known_error": "In our tests on 11 semiconductors with no atom heavier than tellurium, r²SCAN's split-off energies were typically 5% under the measured ones (in Carrier and Wei, arXiv:cond-mat/0403409), while its gaps are usually too narrow, and its spin splittings have had only one test against measurement (Sakano et al., arXiv:1205.3005)."}, "notes": ["The bands, and so the gap, were made self-consistent with spin–orbit coupling, with no atom moved.", "The crystal has an inversion, which with time reversal keeps every level twofold, so no band's spins are split.", "The remaining notes are on the crystal's structure and ground state.", "The gap in r²SCAN is typically 20 to 30% too narrow, by our tests."], "values": {"r²SCAN_gap_without_the_coupling_eV": 3.37, "r²SCAN_gap_with_the_coupling_eV": 3.37, "valence_top_at": "X", "conduction_bottom_at": "Γ", "valence_spin_splitting_meV": 0, "valence_spin_splitting_coefficient_α_eV_Å": 0, "conduction_spin_splitting_meV": 0, "conduction_spin_splitting_coefficient_α_eV_Å": 0}, "structure": {"cell": {"a": 2.986, "c": 8.44}, "sites": [["Mg", "1a", 0, 0, 0], ["Mg", "2h", 0.5, 0.5, 0.2505], ["Zn", "1b", 0, 0, 0.5], ["O", "1c", 0.5, 0.5, 0], ["O", "1d", 0.5, 0.5, 0.5], ["O", "2g", 0, 0, 0.2476]], "relaxed_in": "r²SCAN", "starting_structure": "a calculated one from the Alexandria database"}, "ground_state": {"method": "r²SCAN", "program": "dft", "energy_above_hull_meV_per_atom": 24, "magnetic_order": "none"}, "notes_on_the_results": {"notes": ["Without the coupling, neither edge is a threefold level that lies clear of the other bands, so no split-off energy is given."]}, "run_times": {"this_property": ["r²SCAN+SOC single point with band energies (8 atoms, 128 k-points, with a search for the band edges): 45 s on 16 vCPUs (AMD EPYC)."]}}